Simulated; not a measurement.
{"formula": "W4B3", "space_group": "C2/m", "property": "electric field gradients and quadrupole couplings", "method": {"name": "r²SCAN", "program": "dft", "known_error": "In our tests on 74 crystals, 83 quadrupole couplings of various elements lay typically 10% from the measured ones, and within 25% four times in five, though small ones can be far off."}, "notes": ["The gradients are for atoms at rest. Vzz is the tensor's principal value of largest size. A coupling is the size of eQVzz/h, for the isotope's tabulated quadrupole moment Q (Stone, IAEA, INDC(NDS)-0833, 2021). A site's number counts its element's sites in the structure's order.", "Spin–orbit coupling is left out, which can move the gradients at and beside W. In our tests it moved some heavy elements' by next to nothing, and Bi's in Bi₂Se₃ by over half.", "We haven't compared a gradient at W1 and W2 with measurement, so the known error doesn't cover it."], "caution": "Some of these results are doubtful; see the notes after them.", "structure": {"cell": {"a": 11.34, "b": 3.089, "c": 4.681, "beta": 100.93}, "sites": [["W", "4i", 0.1625, 0, 0.8296], ["W", "4i", 0.4243, 0, 0.7003], ["B", "2a", 0, 0, 0], ["B", "4i", 0.2346, 0, 0.3937]], "relaxed_in": "r²SCAN", "starting_structure": "a calculated one from the Alexandria database"}, "values": {"sites": {"W1": {"Vzz_1e21_V_per_m2": -9.47, "asymmetry": 0.44}, "W2": {"Vzz_1e21_V_per_m2": -11.4, "asymmetry": 0.27}, "B1": {"Vzz_1e21_V_per_m2": 0.32, "asymmetry": 0.51, "Vzz_axis": "at 65° to its shortest bond (to W)", "isotope": "11B", "quadrupole_coupling_size_MHz": 0.316, "highest_NQR_line_MHz": 0.165}, "B2": {"Vzz_1e21_V_per_m2": 0.35, "asymmetry": 0.75, "Vzz_axis": "at 58° to its shortest bond (to B)", "isotope": "11B", "quadrupole_coupling_size_MHz": 0.347, "highest_NQR_line_MHz": 0.189}}}, "ground_state": {"method": "r²SCAN", "program": "dft", "energy_above_hull_meV_per_atom": 106, "magnetic_order": "none"}, "notes_on_the_results": {"notes": ["By Löwdin's projections, B1's p orbital along the axis of Vzz holds 0.89 electrons, and the two across it 0.96 each on average; B2's p orbital along the axis of Vzz holds 0.89 electrons, and the two across it 0.91 each on average. These counts move charge from anions to cations, so they compare only between sites with like neighbours, and to about 0.03 electron. In our tests an imbalance of under 0.2 electron followed the gradient poorly.", "At W1 and W2, a coarser mesh of k-points may change the gradient by up to a quarter, or by 0.04 × 10²¹ V/m² where it is small."]}, "run_times": {"this_property": ["r²SCAN single point with electric field gradients, 2 runs (7 atoms): 10 s (2,520 k-points) and 18 s (5,040 k-points) on 16 vCPUs (AMD EPYC).", "r²SCAN single point (7 atoms, 1,200 k-points): 9 s on 16 vCPUs (AMD EPYC).", "Together these used 9.9 vCPU-minutes."]}}